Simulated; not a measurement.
{"formula": "Hf4Pt3Au", "space_group": "Pm", "property": "electric field gradients and quadrupole couplings", "method": {"name": "r²SCAN", "program": "dft", "known_error": "These runs use's own PAW data, which differ from the ground state's."}, "notes": ["The gradients are for atoms at rest. Vzz is the tensor's principal value of largest size. A coupling is the size of eQVzz/h, for the isotope's tabulated quadrupole moment Q (Stone, IAEA, INDC(NDS)-0833, 2021). A site's number counts its element's sites in the structure's order.", "Spin–orbit coupling is left out, which can move the gradients at and beside Hf, Pt and Au. In our tests it moved some heavy elements' by next to nothing, and Bi's in Bi₂Se₃ by over half."], "caution": "Some of these results are doubtful; see the notes after them.", "structure": {"cell": {"a": 5.467, "b": 4.36, "c": 6.361, "beta": 89.91}, "sites": [["Hf", "1a", 0, 0, 0], ["Hf", "1a", 0.2304, 0, 0.5175], ["Hf", "1b", 0.5138, 0.5, 0.1551], ["Hf", "1b", 0.7135, 0.5, 0.6594], ["Pt", "1a", 0.5239, 0, 0.8813], ["Pt", "1a", 0.7053, 0, 0.3772], ["Pt", "1b", 0.1976, 0.5, 0.7904], ["Au", "1b", 0.0281, 0.5, 0.2895]], "relaxed_in": "r²SCAN", "starting_structure": "a guess, made by putting other elements into another crystal's structure, and relaxing or resizing it with learned potentials"}, "values": {"sites": {"Hf1": {"Vzz_1e21_V_per_m2": -15.5, "asymmetry": 0.59, "isotope": "177Hf", "quadrupole_coupling_size_MHz": 1264, "highest_NQR_line_MHz": 261}, "Hf2": {"Vzz_1e21_V_per_m2": -12.3, "asymmetry": 0.41, "isotope": "177Hf", "quadrupole_coupling_size_MHz": 1001, "highest_NQR_line_MHz": 211}, "Hf3": {"Vzz_1e21_V_per_m2": 15.1, "asymmetry": 0.71, "isotope": "177Hf", "quadrupole_coupling_size_MHz": 1228, "highest_NQR_line_MHz": 249}, "Hf4": {"Vzz_1e21_V_per_m2": -9.66, "asymmetry": 0.96, "isotope": "177Hf", "quadrupole_coupling_size_MHz": 787, "highest_NQR_line_MHz": 152}, "Pt1": {"Vzz_1e21_V_per_m2": 34.1, "asymmetry": 0.05}, "Pt2": {"Vzz_1e21_V_per_m2": 30.3, "asymmetry": 0.04}, "Pt3": {"Vzz_1e21_V_per_m2": 35.8, "asymmetry": 0.18}, "Au": {"Vzz_1e21_V_per_m2": 34.0, "asymmetry": 0.04, "Vzz_axis": "at 86° to its shortest bond (to Hf)", "isotope": "197Au", "quadrupole_coupling_size_MHz": 450, "highest_NQR_line_MHz": 225}}}, "ground_state": {"method": "r²SCAN", "program": "dft", "energy_above_hull_meV_per_atom": 26, "magnetic_order": "none"}, "notes_on_the_results": {"notes": ["By Löwdin's projections in the DFT code, Au's d orbitals hold 9.44 electrons, and dxy + dx²−y² − (dxz + dyz)/2 − dz² is −0.05, with z along the axis of Vzz. These counts move charge from anions to cations, so they compare only between sites with like neighbours, and to about 0.03 electron. A positive imbalance makes Vzz more positive, but uneven p orbitals, which aren't counted, often outweigh it.", "The gradient at Pt1, Pt2 and Pt3 is what is left of large parts that cancel.", "The gradient at Au is less sure than the known error says. Those of linear gold(I) were 11 to 38% too small, and those of square-planar gold(III) up to 1.9 mm/s off, most of all where the measured one is near zero.", "At Hf1, Hf2, Hf3, Hf4, Pt1, Pt2 and Pt3, a coarser mesh of k-points may change the gradient by up to a quarter, or by 0.04 × 10²¹ V/m² where it is small.", "We haven't compared a gradient at Pt1, Pt2 and Pt3 with measurement, so the known error doesn't cover it.", "Where the asymmetry is near 1, Vzz's sign and axis say little."]}, "run_times": {"this_property": ["r²SCAN single point with electric field gradients (8 atoms, 2,574 k-points): 3.5 min on 16 vCPUs (Intel Xeon).", "r²SCAN single point with electric field gradients on a coarser k-mesh as a check (8 atoms, 1,200 k-points): 8.8 min on 4 vCPUs (Intel Xeon).", "r²SCAN single point (8 atoms, 560 k-points): 34 s on 16 vCPUs (AMD EPYC).", "Together these used 1.7 vCPU-hours."]}}